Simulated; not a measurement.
{"fragment": "CH3C", "formula": "C2H3", "face": "Ni₂Al₃(10-11)", "about": "Part of a network of reactions for the thermal atomic layer deposition of Ni2Al3 on itself. The slab was cut from the crystal at rev-vdW-DF2's lattice (a = 4.023, c = 4.895 Å), and is 8.5 Å thick, with its lowest 56% of atoms held and Al outermost. In rev-vdW-DF2 it had the lowest surface energy of 27 endings of 9 low-index faces that aren't polar, each in its smallest cell, at chemical potentials midway between those of the film's equilibria with its two neighbouring solids. In rev-vdW-DF2's tests of this slab with Cl, CO and an adatom, a finer k-mesh than the energies' moved an energy of adsorption by up to 0.01 eV (0.9%), a wider cell (where the site was the same) by 0.01 eV (0.9%), and more held layers by 0.04 eV (2.9%), where the percentages are of those energies' mean size.", "method": "Plane-wave PAW DFT. rev-vdW-DF2 made the structures and vibrations, from starts that learned potentials proposed, and r²SCAN+rVV10, optB88-vdW and RPBE are single points on those structures. optB88-vdW is close kin to rev-vdW-DF2, so their agreement shows little, and RPBE has no dispersion, so it binds large fragments too weakly. A star marks what is adsorbed. Each fragment is alone in its cell on a clean face, where a film that grows is crowded and rough. Energies are electronic, with no zero-point energy unless they say so. The slab is Al60Ni30, with its lowest 50 atoms held, in a cell of 1.21 nm² by 25 Å, with a dipole correction. Its k-mesh is 2×2 shifted for structures and 3×3 for energies, which are extrapolated from a Gaussian smearing of 0.2 eV. Each energy had a search for lower electronic states. rev-vdW-DF2's also tested for a magnet, and the other methods have spin only where it found one. Free molecules and solids were relaxed in rev-vdW-DF2 too, in cells and meshes of their own, and each method has one cutoff for them and the slab. Atoms count as bonded within 1.22 times the sum of their covalent radii plus 0.1 Å, and hollows of different stacking aren't told apart. Wavenumbers are with the slab held still, so by the reduced mass the stretch of a bond to one of its atoms is too low, by up to about half where that atom is much the lighter.", "search": "The learned potential PET-MAD relaxed 40 starts, which were made by docking it at random sites. It then tried 16 changes to the lowest. Another learned potential relaxed 96 more starts. DFT relaxed 2 of the proposed structures.", "known_errors": ["Against 9 binding energies of H, O and small molecules on Ru, Rh and Ir, derived from measurements, the mean absolute error was 0.33 eV (29% of the mean size) in rev-vdW-DF2, 0.49 (43%) in r²SCAN+rVV10, 0.33 (29%) in optB88-vdW and 0.29 (25%) in RPBE. In rev-vdW-DF2, all of them were too strong. RPBE's error is mostly that of NH₃ and two alkanes, which it binds too weakly or not at all. In rev-vdW-DF2, 7 differences between them of over 0.2 eV (0.61 on average) were 25% off, and 100% had the right sign. So rev-vdW-DF2 missed our pass mark (0.2 eV and 25%, with differences under 50% off and 85% right in sign). Trends between faces are barely tested. No measured case had a halogen, a precursor or a large ligand, or was on Mo or a compound.", "A random 75 early fragments were searched again, about three times as hard and from another seed. In rev-vdW-DF2 that found a state over 0.1 eV lower (3% of a mean formation energy) in 6 of them, by at most 0.8 eV. The larger ones among them had had about 50 to 65 starts on PET-MAD, where later ones have 112."], "formation_energy_eV": {"reaction": "2 CH4(g) → CH3C* + 2.5 H2(g)", "rev-vdW-DF2": 0.95, "r²SCAN+rVV10": 1.01, "optB88-vdW": 0.88, "RPBE": 1.52, "range": "0.64 eV, 59% of their mean size (0.13 eV without RPBE)", "signs": "agree"}, "in_rev-vdW-DF2": {"bonded": "C to 4 Al", "bonds_to_the_slab_Å": {"C1–Al(s)": [2.06, 2.07, 2.13, 2.13]}, "own_bonds_Å": {"C1–C2": 1.56, "C2–H3": 1.1, "C2–H4": 1.1, "C2–H5": 1.1}, "bader_charge_e": -2.27, "bader_charges_e": {"C1": -2.25, "C2": 0.03, "H3": -0.02, "H4": -0.02, "H5": -0.02}, "work_function_eV": {"clean": 3.87, "with_it": 3.76}, "largest_move_of_a_slab_atom_Å": 0.1, "wavenumbers_cm-1": "43 133 141 316 415 469 957 1013 1014 1361 1435 1437 2892 2938 2952", "poses_and_their_eV_above_it_on_the_structures_mesh": [["C to 4 Al", 0.0], ["C to 4 Al", 1.14]], "structure_Å": "C1 0.00 0.00 0.94; C2 0.04 0.07 2.49; H3 -0.56 -0.73 2.96; H4 -0.36 1.03 2.87; H5 1.06 -0.02 2.89; Al(s) 1.65 -1.00 0.02; Al(s) -1.65 0.98 0.02; Al(s) 0.94 1.57 -0.04; Al(s) -0.93 -1.57 -0.02"}, "run_times": ["a search for a fragment's poses with the learned potential PET-MAD (95 atoms): 197 s on 16 vCPUs (AMD EPYC).", "relaxations with a learned potential, and not DFT (95 atoms): 4 s on one shared H100.", "rev-vdW-DF2 relaxation of a slab, 3 runs (90 to 95 atoms): 31 to 184 s each on 16 vCPUs (AMD EPYC, Intel Xeon).", "rev-vdW-DF2 single point on a slab, with a search for lower electronic states, 3 runs (90 to 95 atoms): 43 to 650 s each on 16 vCPUs (Intel Xeon).", "r²SCAN+rVV10 single point on a slab, with a search for lower electronic states, 2 runs (90 to 95 atoms): 135 to 261 s each on 16 vCPUs (AMD EPYC, Intel Xeon).", "optB88-vdW single point on a slab, with a search for lower electronic states, 2 runs (90 to 95 atoms): 32 to 86 s each on 16 vCPUs (AMD EPYC).", "RPBE single point on a slab, with a search for lower electronic states, 2 runs (90 to 95 atoms): 42 to 46 s each on 16 vCPUs (AMD EPYC, Intel Xeon).", "rev-vdW-DF2 force constants of an adsorbate by finite differences in the DFT code (95 atoms): 405 s on 16 vCPUs (AMD EPYC)."]}